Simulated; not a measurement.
{"formula": "Ba6YCu3O11", "space_group": "Cm", "property": "band gap and magnetic moments under pressure", "method": {"name": "r²SCAN, from cells of slightly less and more volume with the shape and atoms relaxed, at 0 K", "program": "dft", "known_error": "In our tests of r²SCAN on nine mostly stiff crystals without moments, the gap's dE/d ln V was on average 1.0 eV from the measured one and its dE/dP 7 meV per GPa, though a soft crystal's error per GPa can be many times that, and those tests say nothing of a magnet's slopes."}, "notes": ["The remaining notes are on the crystal's structure and ground state.", "r²SCAN can choose the wrong magnetic order, or give one to a crystal that really has none."], "caution": "Some of these results are doubtful; see the notes after them.", "structure": {"cell": {"a": 22.136, "b": 4.038, "c": 8.074, "beta": 100.5}, "sites": [["Ba", "2a", 0, 0, 0], ["Ba", "2a", 0.0003, 0, 0.4938], ["Ba", "2a", 0.1802, 0, 0.087], ["Ba", "2a", 0.1797, 0, 0.5863], ["Ba", "2a", 0.8083, 0, 0.4003], ["Ba", "2a", 0.8084, 0, 0.9014], ["Y", "2a", 0.401, 0, 0.697], ["Cu", "2a", 0.3906, 0, 0.192], ["Cu", "2a", 0.5971, 0, 0.295], ["Cu", "2a", 0.5974, 0, 0.7957], ["O", "2a", 0.3002, 0, 0.1468], ["O", "2a", 0.2976, 0, 0.6456], ["O", "2a", 0.3989, 0, 0.4187], ["O", "2a", 0.3989, 0, 0.9736], ["O", "2a", 0.5132, 0, 0.2531], ["O", "2a", 0.5141, 0, 0.754], ["O", "2a", 0.5966, 0, 0.0457], ["O", "2a", 0.5962, 0, 0.5441], ["O", "2a", 0.684, 0, 0.8402], ["O", "2a", 0.6842, 0, 0.3372], ["O", "2a", 0.92, 0, 0.7071]], "relaxed_in": "r²SCAN", "starting_structure": "a calculated one from the Alexandria database"}, "values": {"gap_slope_with_pressure_meV_per_GPa": null, "gap_slope_with_log_volume_eV": null, "least_direct_gap_slope_with_log_volume_eV": null, "log_moment_slope_with_log_volume": 2.56, "hydrostatic_bulk_modulus_GPa": 82.1}, "ground_state": {"method": "r²SCAN", "program": "dft", "energy_above_hull_meV_per_atom": 47, "band_gap_eV": 0.21, "magnetic_order": "antiferromagnetic"}, "notes_on_the_results": {"notes": ["With 1% less and more volume (steps of 0.01 in ln V), and the shape and atoms relaxed, in the same magnetic order, the pressure changes by +0.82 and −0.82 GPa, which is a bulk modulus of 82.1 GPa. Each 1% of volume changes a by 0.54%, b by 0.24% and c by 0.21%, and the angles too.", "The r²SCAN gap changes by −24 meV when squeezed and by +16 meV when stretched. Those make no single slope. The squeezed side alone gives a dE/d ln V of 2.44 eV and the stretched side 1.63, and neither counts as a result.", "The least direct gap is given no slope, since the cell folds the bands of a smaller one.", "The integral of the spin density's size, which is 0.07 μB per atom, changes by −3.03% when squeezed and by +2.10% when stretched, so d ln m/d ln V is 2.56.", "The remaining notes are on the crystal's structure and ground state.", "Without a U, the gap in r²SCAN of a compound with moments on an open d shell can be several times too narrow."]}, "run_times": {"this_property": ["r²SCAN relaxation in a fixed cell, 11 runs (42 atoms, 60 k-points, spin-polarised): from 4.1 min (3 steps) to 8.8 min (6 steps) on 16 vCPUs (AMD EPYC), summing to 72 min.", "r²SCAN single point with band energies, 3 runs (42 atoms, 60 k-points, spin-polarised): from 4.5 min (bands at 130 k-points) to 5.3 min (bands at 146 k-points) on 16 vCPUs (AMD EPYC), summing to 15 min.", "Together these used 23 vCPU-hours."]}}